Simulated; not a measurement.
{"formula": "Zn2V4O9", "space_group": "P-1", "property": "electric field gradients and quadrupole couplings", "method": {"name": "r²SCAN+U (U = 1 eV on V)", "program": "dft", "known_error": "In our tests on 74 crystals, none a known magnet or with a U, 83 quadrupole couplings lay typically 10% from the measured ones, but small ones can be far off, and in four salts with nearly degenerate d orbitals Fe's Mössbauer splittings were mostly 1.6 to 3 times too large."}, "notes": ["The gradients are for atoms at rest. Vzz is the tensor's principal value of largest size. A coupling is the size of eQVzz/h, for the isotope's tabulated quadrupole moment Q (Stone, IAEA, INDC(NDS)-0833, 2021). A site's number counts its element's sites in the structure's order.", "The gradients are those of the magnetic state, whose order, uneven filling of the orbitals or slight distortion can give a site a gradient or an asymmetry that the structure's symmetry forbids. Where it makes a site's atoms differ, the largest is given. An NQR line leaves out the hyperfine field of that order, which would split it.", "The remaining notes are on the crystal's structure and ground state.", "In our tests on oxides, the gap in r²SCAN with a U missed measured ones by 0.5 eV on average, and was about as often too wide as too narrow.", "r²SCAN+U can choose the wrong magnetic order, or give one to a crystal that really has none."], "caution": "Some of these results are doubtful; see the notes after them.", "structure": {"cell": {"a": 5.008, "b": 5.031, "c": 13.811, "alpha": 89, "beta": 89.41, "gamma": 60.24}, "sites": [["Zn", "2i", 0.0138, 0.0059, 0.3571], ["Zn", "2i", 0.0156, 0.9916, 0.143], ["V", "2i", 0.3276, 0.3235, 0.685], ["V", "2i", 0.3319, 0.32, 0.9821], ["V", "2i", 0.3489, 0.3334, 0.1879], ["V", "2i", 0.3452, 0.3211, 0.4819], ["O", "2i", 0.0068, 0.6679, 0.2477], ["O", "2i", 0.0305, 0.6179, 0.5801], ["O", "2i", 0.0349, 0.3455, 0.0813], ["O", "2i", 0.3124, 0.01, 0.2498], ["O", "2i", 0.345, 0.0109, 0.5841], ["O", "2i", 0.3481, 0.6199, 0.0789], ["O", "2i", 0.3477, 0.6627, 0.7526], ["O", "2i", 0.3682, 0.9845, 0.9153], ["O", "2i", 0.3829, 0.6559, 0.4194]], "relaxed_in": "r²SCAN+U (U = 1 eV on V)", "starting_structure": "a calculated one from the Alexandria database"}, "values": {"sites": {"Zn1": {"Vzz_1e21_V_per_m2": 3.05, "asymmetry": 0.6, "isotope": "67Zn", "quadrupole_coupling_size_MHz": 9.01, "highest_NQR_line_MHz": 2.55}, "Zn2": {"Vzz_1e21_V_per_m2": 2.12, "asymmetry": 0.9, "isotope": "67Zn", "quadrupole_coupling_size_MHz": 6.26, "highest_NQR_line_MHz": 1.68}, "V1": {"Vzz_1e21_V_per_m2": -5.79, "asymmetry": 0.76, "Vzz_axis": "at 81° to its shortest bond (to O)", "isotope": "51V", "quadrupole_coupling_size_MHz": 7.28, "highest_NQR_line_MHz": 1.46}, "V2": {"Vzz_1e21_V_per_m2": 6.36, "asymmetry": 0.52, "Vzz_axis": "at 24° to its shortest bond (to O)", "isotope": "51V", "quadrupole_coupling_size_MHz": 8.0, "highest_NQR_line_MHz": 1.67}, "V3": {"Vzz_1e21_V_per_m2": 5.95, "asymmetry": 0.12, "Vzz_axis": "at 20° to its shortest bond (to O)", "isotope": "51V", "quadrupole_coupling_size_MHz": 7.49, "highest_NQR_line_MHz": 1.6}, "V4": {"Vzz_1e21_V_per_m2": 5.98, "asymmetry": 0.53, "Vzz_axis": "at 26° to its shortest bond (to O)", "isotope": "51V", "quadrupole_coupling_size_MHz": 7.52, "highest_NQR_line_MHz": 1.56}, "O1": {"Vzz_1e21_V_per_m2": 2.4, "asymmetry": 0.77, "isotope": "17O", "quadrupole_coupling_size_MHz": 1.49, "highest_NQR_line_MHz": 0.409}, "O2": {"Vzz_1e21_V_per_m2": -4.46, "asymmetry": 0.45, "isotope": "17O", "quadrupole_coupling_size_MHz": 2.76, "highest_NQR_line_MHz": 0.798}, "O3": {"Vzz_1e21_V_per_m2": -3.28, "asymmetry": 0.24, "isotope": "17O", "quadrupole_coupling_size_MHz": 2.03, "highest_NQR_line_MHz": 0.602}, "O4": {"Vzz_1e21_V_per_m2": -4.03, "asymmetry": 0.7, "isotope": "17O", "quadrupole_coupling_size_MHz": 2.5, "highest_NQR_line_MHz": 0.694}, "O5": {"Vzz_1e21_V_per_m2": -3.16, "asymmetry": 0.62, "isotope": "17O", "quadrupole_coupling_size_MHz": 1.96, "highest_NQR_line_MHz": 0.551}, "O6": {"Vzz_1e21_V_per_m2": -4.31, "asymmetry": 0.34, "isotope": "17O", "quadrupole_coupling_size_MHz": 2.67, "highest_NQR_line_MHz": 0.783}, "O7": {"Vzz_1e21_V_per_m2": -2.22, "asymmetry": 0.67, "isotope": "17O", "quadrupole_coupling_size_MHz": 1.37, "highest_NQR_line_MHz": 0.384}, "O8": {"Vzz_1e21_V_per_m2": -3.21, "asymmetry": 0.28, "isotope": "17O", "quadrupole_coupling_size_MHz": 1.99, "highest_NQR_line_MHz": 0.586}, "O9": {"Vzz_1e21_V_per_m2": -3.6, "asymmetry": 0.24, "isotope": "17O", "quadrupole_coupling_size_MHz": 2.23, "highest_NQR_line_MHz": 0.662}}}, "ground_state": {"method": "r²SCAN+U", "program": "dft", "energy_above_hull_meV_per_atom": 58, "magnetic_order": "ferromagnetic"}, "notes_on_the_results": {"notes": ["By Löwdin's projections, V2's d orbitals hold 3.22 electrons, and dxy + dx²−y² − (dxz + dyz)/2 − dz² is +0.44, with z along the axis of Vzz; V3's d orbitals hold 3.20 electrons, and dxy + dx²−y² − (dxz + dyz)/2 − dz² is +0.46, with z along the axis of Vzz; V4's d orbitals hold 3.22 electrons, and dxy + dx²−y² − (dxz + dyz)/2 − dz² is +0.42, with z along the axis of Vzz. These counts move charge from anions to cations, so they compare only between sites with like neighbours, and to about 0.03 electron. A positive imbalance makes Vzz more positive, but uneven p orbitals, which aren't counted, often outweigh it.", "Where the asymmetry is near 1, Vzz's sign and axis say little.", "The remaining notes are on the crystal's structure and ground state.", "The electrons with a U may settle in several states, and this is the lowest that a search found in this cell."]}, "run_times": {"this_property": ["r²SCAN+U single point with electric field gradients (30 atoms, 160 k-points, spin-polarised): 1.7 min on 16 vCPUs (AMD EPYC).", "r²SCAN+U single point (30 atoms, 160 k-points, spin-polarised): 2.0 min on 16 vCPUs (AMD EPYC).", "Together these used 58 vCPU-minutes."]}}